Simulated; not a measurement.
{"formula": "SrZn2As2", "space_group": "P-3m1", "property": "point defect", "of": {"defect": "O on As's site"}, "method": {"name": "r²SCAN supercell at one k-point, searched from several starting structures in PBEsol, corrected for its size, and set against HSE06's band edges", "program": "VASP 6.6.1, with our DFT code for the band edges and the permittivity, and pydefect 0.10.1 for the correction", "known_error": "Twenty donors' levels were 0.15 eV from measured ones on average, but the seven deeper than 0.1 eV were 0.4 off and the worst 1.4; formation energies were 0.5 eV off for Schottky and Frenkel pairs, nearly all in halides, and a like calculation of neutral oxygen vacancies was 0.8 eV off."}, "notes": ["Charges from +1 to −3 were calculated, in a supercell of 50 atoms whose images lie 10.3 Å apart. There, at one mean-value k-point, away from Γ, VASP relaxed 20 defect structures with PBEsol, and then, with r²SCAN, the best at each charge that the defect held. A relaxation stops, often at its first step in the second functional, once it is predicted to gain under 4 meV more in the first or 8 meV in the second, and that gain is counted. One that runs out of steps may have up to 50 meV left. The size correction (after Kumagai and Oba) uses a static permittivity of 17 to 20 by axis.", "O₂ is taken as no richer than at 1000 K and 1 bar, and all else is at 0 K."], "caution": "Some of these results are doubtful; see the notes after them.", "structure": {"cell": {"a": 4.214, "c": 7.271}, "sites": [["Sr", "1a", 0, 0, 0], ["Zn", "2d", "1/3", "2/3", 0.3713], ["As", "2d", "1/3", "2/3", 0.7278]], "relaxed_in": "r²SCAN", "starting_structure": "a calculated one from the Materials Project"}, "values": {"host_band_gap_eV": 1.14, "stable_charges": [1, -1, -2], "transition_levels": [{"charges": "+1/-1", "above_valence_band_eV": 0.49, "below_conduction_band_eV": 0.65}, {"charges": "-1/-2", "above_valence_band_eV": 0.98, "below_conduction_band_eV": 0.17}], "formation_energy_with_fermi_level_at_valence_band_top_eV": {"+1": 1.25, "0": 2.2, "-1": 2.23, "-2": 3.2, "-3": 4.38}, "formation_energy_with_fermi_level_in_mid_gap_eV": 1.65, "growth_for_these_energies": {"favours_the_defect": "most", "chemical_potentials_from_elements_at_0_K_eV": {"O": -3.26, "As": -0.62}, "in_equilibrium_with": ["solid Sr₄Zn₅₁ from the Materials Project", "solid ZnO from the Materials Project", "solid Sr₂Zn₃As₂O₂ from the Materials Project"]}, "unpaired_electrons": {"+1": 0, "-1": 0, "-2": 1}, "capture_of_a_carrier": {"charge_before": 0, "captures": "hole", "zero_phonon_line_eV": 0.95, "relaxation_energy_eV": 0.64, "mean_phonon_energy_meV": 18, "huang_rhys_factor": 36.6, "classical_barrier_to_nonradiative_capture_eV": 0.04, "emission_peak_if_radiative_eV": null, "emission_width_at_300_K_eV": null}}, "ground_state": {"method": "r²SCAN", "program": "our DFT code", "energy_above_hull_meV_per_atom": 0, "magnetic_order": "none"}, "notes_on_the_results": {"notes": ["Aligned by the mean electrostatic potential, HSE06's valence-band top lies 0.19 eV below r²SCAN's, and its conduction-band bottom 0.24 eV above r²SCAN's, whose gap is 0.71 eV with the supercell's settings. Unless it is said below, a deep level stays put while those edges move, so its depth changes by that edge's shift.", "The level (+1/−1) takes more than one electron at once (negative U), and there the charge 0 lies 0.46 eV higher.", "At a charge of +1, it has 3 Sr at 2.32 Å, where As had 4 Zn at 2.54 to 2.59 Å and 3 Sr at 3.14 Å (of which 4 Zn are now 3.46 to 3.79 Å away), and lies 1.0 Å off the site. At a charge of −1, it has 1 Zn at 1.84 Å and 3 Sr at 2.38 to 2.42 Å, where As had 4 Zn at 2.54 to 2.59 Å and 3 Sr at 3.14 Å (of which 3 Zn are now 3.59 to 4.20 Å away), and lies 1.4 Å off the site, and one Zn atom has moved 2.5 Å towards the defect's site. At a charge of −2, with one unpaired electron and 54% of the atoms' spin on three Zn and one O, it has 1 Zn at 1.87 Å and 3 Sr at 2.35 to 2.43 Å, where As had 4 Zn at 2.54 to 2.59 Å and 3 Sr at 3.14 Å (of which 3 Zn are now 3.49 to 4.26 Å away), and lies 1.5 Å off the site, and one Zn atom has moved 2.6 Å towards the defect's site.", "At a charge of 0 the defect can capture a hole from the valence-band top, which frees 0.95 eV. The atoms then move, by 6.2 amu^½ Å in mass-weighted distance, and give 0.64 eV to phonons, so the emission peaks at 0.31 eV. Of that relaxation, 0.07 eV is the correction for the cell's size, mostly for the ions' polarisation beyond it. The motion and its forces are only those within the cell. By the forces that set off that motion, the phonons' mean energy is 18 meV, and so the Huang–Rhys factor is 37. That makes the band 0.25 eV wide at half its height in the cold, and 0.44 eV at 300 K. The two states' parabolas cross 0.04 eV up, which is the classical barrier to capture without light. Any error in HSE06's gap passes into these energies. This capture is at the level (+1/0), 0.95 eV above the valence-band top and 0.19 eV below the conduction-band bottom. That isn't among the levels above, since the state at a charge of 0 misses being stable by 0.46 eV where it comes nearest. In that state, with one unpaired electron and 44% of the atoms' spin on one Zn and one O, it has 3 Sr at 2.31 Å, where As had 4 Zn at 2.54 to 2.59 Å and 3 Sr at 3.14 Å (of which 4 Zn are now 3.28 to 3.53 Å away), and lies 1.2 Å off the site. Stiff modes rule the phonons' mean energy, so the Huang–Rhys factor is a lower bound. By these energies so much of what the capture frees goes to phonons that it would hardly give light, so its peak and width are only for information. In our tests in GaN, this method's emission peaks were 0.15 to 0.9 eV too low.", "That near the conduction-band bottom, and at so high a charge, (−1/−2) may not lie in the gap at all, given the error of the correction for the cell's size.", "At a charge of −3, where it isn't stable, the last carriers may be the band's own, which only so small a cell holds near the defect. The level (−1/−2) lies inside r²SCAN's own conduction band, and would leave the gap if it moved with that edge to HSE06's. Only the nearest neighbours are listed, so longer bonds may be left out.", "The remaining notes are on the crystal's structure and ground state.", "Learned potentials relaxed some other structures of this formula and put them higher, and DFT didn't calculate them, so one may still be lower.", "At its size, the gap in r²SCAN is typically 20 to 40% too narrow, by our tests, and can be under half the real one."]}, "run_times": {"this_property": ["Our DFT code, r²SCAN single point (5 atoms, 144 k-points): 5 s on 4 vCPUs (Intel Xeon 6975P-C).", "Our DFT code, HSE06 single point with band energies (5 atoms, 196 k-points, bands at 2 k-points): 94 s on 16 vCPUs (AMD EPYC 7R43).", "Our DFT code, r²SCAN single point with band energies (5 atoms, 196 k-points, bands at 4 k-points): 3 s on 4 vCPUs (Intel Xeon 6975P-C).", "Our DFT code, r²SCAN DFPT Γ-point phonons, permittivity and Born charges with their ground state (5 atoms, 375 k-points, further k-points of its own for the field's response): 43 s on 16 vCPUs (AMD EPYC).", "pydefect, finite-size charge corrections, 23 runs: 2 to 5 s each on 4 vCPUs, summing to 62 s.", "Its runs, timed or not, include those on the perfect crystal, and any on an element, but not those behind its hull of competing phases."]}}